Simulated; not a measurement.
{"material": "amorphous Hf₀.₆Mg₀.₄O₁.₆ on monolayer MoTe₂", "family": "amorphous insulators on monolayer channels", "design": {"channel": "MoTe2", "host": "Hf", "guest": "Mg", "share": 0.4, "nitrogen": 0}, "what": "one cell of amorphous Hf₀.₆Mg₀.₄O₁.₆", "formula": "Hf24Mg16O64", "method": "Quenched from the melt with the learned potential PET-MAD, which also gave the vibrations, and relaxed with its cell in r²SCAN (our DFT code). The gap with vibrations is from one snapshot, so its difference from the gap at rest is noisy. A gap is at Γ. It passes over one filled level for every 20 anions, and up to as many empty ones that are spread over fewer than ten atoms. The optical permittivity is from r²SCAN in VASP.", "check_against_measurements": {"summary": "This method failed its check, against 20 barriers for holes by photoemission on MoS₂ and WS₂ of one or more layers. A change of insulator was 1.31 eV off (root mean square), where 0.5 was allowed and predicting no change gives 1.28. The values were 1.0 eV off, and the worst, one each of TiO₂ and ZnO, 2.5 eV. Three changes of channel on silica were 0.95 eV off, against 0.57. Six conduction edges by internal photoemission were from 0.4 eV too low to 1.4 eV too high. These figures are from before hydrogen was tethered to the anions in the melt. The channel's gap, which the barrier for electrons subtracts, is unchecked, as are the density, the permittivity and the bonds.", "properties": {}}, "caveats": ["By our own rule, a cell is partly crystallised if its cations' strongest Bragg peak is over half a perfect crystal's. Glassy ones have 0.15 to 0.4 of it, and some lie between.", "The hybrid's gaps of these glasses can miss those of real films by about 2 eV either way. Silica's is 9.9 eV against a measured 8.9 (Afanas'ev and Stesmans, 2000)."], "quench_ps": 15.0, "partly_crystallised": false, "density_g_cm3": 7.446, "optical_permittivity_zz": 3.707, "gap_ev": {"r2scan": 4.624, "hse06": 5.696, "dielectric_dependent_pbe0": 6.638, "dielectric_dependent_pbe0_with_vibrations": 6.282}, "cations": {"Hf": {"anions_around": 6.458, "median_bond_angstrom": 2.098}, "Mg": {"anions_around": 5.188, "median_bond_angstrom": 2.043}}, "largest_force_left_ev_angstrom": 0.043, "structure_from_learned_potential": {"lattice_angstrom": [[10.917, 0.0, 0.0], [0.0, 10.917, 0.0], [0.0, 0.0, 10.917]], "sites_fractional": [["O", 0.4058, 0.6935, 0.1544], ["O", 0.763, 0.6219, 0.2135], ["O", 0.9253, 0.9602, 0.423], ["O", 0.278, 0.9525, 0.7513], ["O", 0.4502, 0.5728, 0.551], ["O", 0.3136, 0.5311, 0.0011], ["Mg", 0.2159, 0.0275, 0.1808], ["Mg", 0.329, 0.9451, 0.9448], ["Hf", 0.8205, 0.9117, 0.5863], ["O", 0.1573, 0.9803, 0.347], ["Hf", 0.4643, 0.1612, 0.0263], ["O", 0.4547, 0.0637, 0.8684], ["O", 0.6702, 0.2147, 0.7725], ["Mg", 0.0617, 0.8224, 0.9698], ["Mg", 0.0946, 0.969, 0.7025], ["O", 0.671, 0.3332, 0.24], ["Hf", 0.3958, 0.6581, 0.4011], ["Mg", 0.2925, 0.9785, 0.4791], ["O", 0.372, 0.7788, 0.8977], ["O", 0.5486, 0.5482, 0.3424], ["Hf", 0.0698, 0.3259, 0.7321], ["Hf", 0.0769, 0.8129, 0.4004], ["Hf", 0.585, 0.4406, 0.4926], ["O", 0.8351, 0.0064, 0.1583], ["O", 0.577, 0.5246, 0.0889], ["O", 0.7225, 0.5183, 0.7658], ["Hf", 0.7891, 0.8966, 0.2984], ["O", 0.6391, 0.7445, 0.9405], ["O", 0.7171, 0.3623, 0.9542], ["O", 0.214, 0.7076, 0.3341], ["Hf", 0.6623, 0.691, 0.7691], ["O", 0.3665, 0.8168, 0.5241], ["O", 0.8969, 0.2781, 0.804], ["O", 0.5364, 0.7992, 0.6876], ["Mg", 0.3021, 0.3182, 0.3302], ["O", 0.1273, 0.1801, 0.133], ["Hf", 0.754, 0.8982, 0.0107], ["O", 0.116, 0.1363, 0.7786], ["O", 0.393, 0.0124, 0.1184], ["Hf", 0.9355, 0.6445, 0.1381], ["O", 0.1268, 0.8459, 0.5718], ["O", 0.6529, 0.8558, 0.1648], ["O", 0.441, 0.0288, 0.3924], ["Mg", 0.5941, 0.6785, 0.2204], ["Hf", 0.3096, 0.145, 0.7434], ["Hf", 0.5889, 0.3887, 0.8157], ["Hf", 0.2454, 0.5998, 0.1711], ["O", 0.4746, 0.3027, 0.4031], ["O", 0.9178, 0.0548, 0.9449], ["O", 0.673, 0.0509, 0.3376], ["Mg", 0.3628, 0.4855, 0.6848], ["O", 0.2565, 0.3319, 0.7136], ["Hf", 0.0597, 0.6762, 0.6737], ["Mg", 0.4984, 0.4153, 0.2283], ["O", 0.0565, 0.8075, 0.7957], ["O", 0.8931, 0.7852, 0.0217], ["O", 0.7558, 0.5018, 0.488], ["O", 0.5145, 0.7861, 0.3472], ["O", 0.1359, 0.2609, 0.3629], ["O", 0.5133, 0.3751, 0.6528], ["O", 0.012, 0.5053, 0.7392], ["O", 0.0997, 0.3277, 0.9246], ["Hf", 0.3478, 0.7865, 0.707], ["Hf", 0.5535, 0.1475, 0.4764], ["O", 0.38, 0.2873, 0.1533], ["O", 0.2792, 0.1722, 0.9418], ["O", 0.8747, 0.2662, 0.0992], ["Mg", 0.8157, 0.2075, 0.6489], ["O", 0.2408, 0.6341, 0.6866], ["Hf", 0.2636, 0.3525, 0.0092], ["Mg", 0.5005, 0.9374, 0.2473], ["O", 0.6632, 0.0037, 0.5863], ["Mg", 0.8297, 0.6372, 0.4053], ["O", 0.159, 0.4296, 0.1495], ["O", 0.4508, 0.3258, 0.9238], ["O", 0.9789, 0.6807, 0.5057], ["O", 0.646, 0.1425, 0.0655], ["Mg", 0.8533, 0.3603, 0.4438], ["O", 0.9763, 0.2815, 0.5669], ["O", 0.9058, 0.2143, 0.3371], ["Hf", 0.0266, 0.3142, 0.217], ["O", 0.8858, 0.5258, 0.0124], ["Mg", 0.5849, 0.0491, 0.7485], ["O", 0.9313, 0.7691, 0.2843], ["O", 0.811, 0.7759, 0.7074], ["O", 0.1083, 0.6949, 0.0946], ["O", 0.9306, 0.0513, 0.6321], ["O", 0.159, 0.964, 0.014], ["Hf", 0.0434, 0.1285, 0.4654], ["Hf", 0.7604, 0.171, 0.2226], ["Mg", 0.5516, 0.8582, 0.5091], ["Hf", 0.0805, 0.1303, 0.9613], ["O", 0.7083, 0.0004, 0.8701], ["Hf", 0.7488, 0.4496, 0.1179], ["O", 0.7359, 0.8025, 0.4533], ["O", 0.3267, 0.4978, 0.3068], ["O", 0.4526, 0.1188, 0.6282], ["O", 0.4937, 0.5647, 0.8137], ["Mg", 0.8687, 0.4577, 0.8504], ["Hf", 0.4639, 0.6431, 0.9809], ["O", 0.7033, 0.2645, 0.5081], ["Hf", 0.7808, 0.1798, 0.9223], ["O", 0.1934, 0.1025, 0.5674], ["O", 0.9292, 0.4696, 0.2612]]}, "structure_after_r2scan": {"lattice_angstrom": [[10.816, 0.241, -0.002], [0.241, 10.599, 0.018], [-0.002, 0.018, 11.088]], "sites_fractional": [["O", 0.4065, 0.7083, 0.153], ["O", 0.7676, 0.6546, 0.2208], ["O", 0.9155, 0.9515, 0.4111], ["O", 0.276, 0.9512, 0.7489], ["O", 0.4409, 0.5788, 0.5519], ["O", 0.3139, 0.5356, 0.0114], ["Mg", 0.2261, 0.0411, 0.1898], ["Mg", 0.319, 0.9563, 0.9455], ["Hf", 0.8399, 0.9061, 0.5769], ["O", 0.1545, 0.9879, 0.3579], ["Hf", 0.4729, 0.1592, 0.0199], ["O", 0.4612, 0.0662, 0.8587], ["O", 0.6716, 0.2112, 0.7668], ["Mg", 0.0393, 0.8571, 0.9785], ["Mg", 0.0871, 0.9762, 0.7164], ["O", 0.6712, 0.3111, 0.2265], ["Hf", 0.3941, 0.6659, 0.4003], ["Mg", 0.3035, 0.0005, 0.4795], ["O", 0.3726, 0.7875, 0.8981], ["O", 0.5506, 0.551, 0.3445], ["Hf", 0.0681, 0.3266, 0.7211], ["Hf", 0.0742, 0.8104, 0.4084], ["Hf", 0.5819, 0.4417, 0.4987], ["O", 0.8445, 0.9746, 0.1626], ["O", 0.5791, 0.5304, 0.0974], ["O", 0.728, 0.5099, 0.7807], ["Hf", 0.7822, 0.8543, 0.2882], ["O", 0.639, 0.7418, 0.9384], ["O", 0.7122, 0.3448, 0.9664], ["O", 0.2216, 0.7198, 0.3332], ["Hf", 0.6795, 0.6907, 0.7721], ["O", 0.3533, 0.8256, 0.5291], ["O", 0.9016, 0.2705, 0.8081], ["O", 0.5462, 0.7911, 0.6856], ["Mg", 0.3121, 0.3019, 0.331], ["O", 0.1559, 0.2163, 0.1268], ["Hf", 0.7412, 0.8936, 0.0099], ["O", 0.1154, 0.142, 0.7886], ["O", 0.3972, 0.0161, 0.1088], ["Hf", 0.9516, 0.6367, 0.1352], ["O", 0.057, 0.8618, 0.5832], ["O", 0.6372, 0.8568, 0.158], ["O", 0.4152, 0.0717, 0.3626], ["Mg", 0.586, 0.682, 0.2193], ["Hf", 0.3108, 0.1432, 0.7389], ["Hf", 0.5874, 0.3888, 0.8199], ["Hf", 0.245, 0.6165, 0.1708], ["O", 0.4801, 0.3111, 0.4046], ["O", 0.9277, 0.0379, 0.9405], ["O", 0.6649, 0.0405, 0.3262], ["Mg", 0.3557, 0.4856, 0.6835], ["O", 0.2538, 0.3328, 0.7022], ["Hf", 0.0449, 0.6827, 0.6867], ["Mg", 0.4973, 0.4132, 0.2341], ["O", 0.0628, 0.8146, 0.8108], ["O", 0.8835, 0.7723, 0.0189], ["O", 0.7524, 0.5011, 0.4994], ["O", 0.515, 0.7991, 0.3548], ["O", 0.1377, 0.2616, 0.363], ["O", 0.5131, 0.3762, 0.6583], ["O", 0.0046, 0.5074, 0.7462], ["O", 0.1005, 0.347, 0.9203], ["Hf", 0.3544, 0.7794, 0.7099], ["Hf", 0.5574, 0.14, 0.4642], ["O", 0.3892, 0.2867, 0.1506], ["O", 0.2812, 0.175, 0.9371], ["O", 0.9035, 0.2378, 0.096], ["Mg", 0.8133, 0.2213, 0.6462], ["O", 0.2343, 0.6404, 0.6915], ["Hf", 0.2597, 0.354, 0.0141], ["Mg", 0.5021, 0.9528, 0.247], ["O", 0.6669, 0.994, 0.5737], ["Mg", 0.8507, 0.6171, 0.4107], ["O", 0.1149, 0.4739, 0.1548], ["O", 0.4462, 0.331, 0.9231], ["O", 0.0061, 0.6548, 0.5034], ["O", 0.6612, 0.1089, 0.0535], ["Mg", 0.8442, 0.3542, 0.4345], ["O", 0.9714, 0.2934, 0.5627], ["O", 0.9086, 0.2037, 0.3351], ["Hf", 0.028, 0.3196, 0.2252], ["O", 0.8815, 0.5126, 0.0246], ["Mg", 0.5888, 0.0413, 0.7351], ["O", 0.9515, 0.7486, 0.2894], ["O", 0.834, 0.758, 0.6997], ["O", 0.1082, 0.7221, 0.0948], ["O", 0.9213, 0.0659, 0.6221], ["O", 0.1553, 0.9851, 0.0295], ["Hf", 0.0393, 0.1213, 0.4661], ["Hf", 0.7767, 0.1462, 0.2164], ["Mg", 0.5745, 0.838, 0.5161], ["Hf", 0.0719, 0.1517, 0.9686], ["O", 0.7177, 0.9826, 0.8515], ["Hf", 0.7443, 0.4456, 0.1235], ["O", 0.749, 0.7851, 0.4576], ["O", 0.3268, 0.4968, 0.2974], ["O", 0.4474, 0.1046, 0.611], ["O", 0.4906, 0.57, 0.8146], ["Mg", 0.8796, 0.4488, 0.8654], ["Hf", 0.4624, 0.6484, 0.9816], ["O", 0.699, 0.2607, 0.504], ["Hf", 0.783, 0.1631, 0.9101], ["O", 0.1866, 0.1077, 0.5757], ["O", 0.8949, 0.4562, 0.275]]}, "run_times": ["r²SCAN and HSE06 on the channel in our DFT code, 2 runs (3 to 12 atoms): 17 to 235 s each on 16 vCPUs (AMD EPYC, Intel Xeon).", "melt, quench and vibrations of the glass with PET-MAD, 6 runs (104 atoms): 1,534 to 2,556 s each on 4 vCPUs (AMD EPYC).", "r²SCAN relaxation of the glass in our DFT code, 6 runs (104 atoms): 89 to 651 s each on 16 vCPUs (AMD EPYC, Intel Xeon).", "levels of the glass in our DFT code, once with HSE06 and twice with dielectric-dependent PBE0, 6 runs (104 atoms): 507 to 1,567 s each on 16 vCPUs (AMD EPYC, Intel Xeon).", "melt and quench of the film with PET-MAD, 16 runs (160 atoms): 1,097 to 3,594 s each on 4 vCPUs (AMD EPYC, Intel Xeon).", "relaxation of the sheet on the film with PET-MAD and D3, 16 runs (196 atoms): 483 to 743 s each on 4 vCPUs (AMD EPYC).", "r²SCAN+rVV10 relaxation of the stack in our DFT code, 16 runs (196 atoms): 129 to 332 s each on 16 vCPUs (AMD EPYC, Intel Xeon)."]}